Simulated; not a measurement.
{"formula": "Ba2NdSbO6", "space_group": "R-3", "property": "point defect", "of": {"defect": "K on Ba's site"}, "method": {"name": "HSE06 supercell at one k-point, with the atoms held where r²SCAN left them after a search in PBEsol, and corrected for its size", "program": "VASP 6.6.1, with our DFT code for the band gap and the permittivities, and pydefect 0.10.1 for the correction", "known_error": "Only two deep acceptors' levels were checked, which were 0.06 and 0.13 eV deeper than measured; it binds localised holes less deeply than our study in r²SCAN, by up to 2 eV in the widest gaps."}, "notes": ["Charges from +1 to −1 were calculated, in a supercell of 60 atoms whose images lie 10.5 Å apart. There, at one mean-value k-point, away from Γ, VASP relaxed nine defect structures with PBEsol, and then, with r²SCAN, the best at each charge that the defect held. A relaxation stops, often at its first step in the second functional, once it is predicted to gain under 4 meV more in the first or 8 meV in the second, and that gain is counted. One that runs out of steps may have up to 50 meV left. The size correction (after Kumagai and Oba) uses a static permittivity of 21 to 26 by axis.", "This K has no valence electron left to give once the defect's charge is −1, so at +1 the further holes are on the host's atoms. Only the nearest neighbours are listed, so longer bonds may be left out.", "The remaining notes are on the crystal's structure and ground state.", "Nd is calculated as trivalent, with its 4f electrons held in the core, so their moment and levels are left out. Its PAW file is pslibrary's, regenerated with an added f projector that was set by agreement with VASP.", "The gap in r²SCAN is usually too narrow, but the 4f levels that are left out, above all Pr's and Tb's, can really lie inside a wide gap, and make the real one narrower still.", "The ground state's values with spin–orbit coupling are our DFT code's without it, plus the changes that VASP finds in r²SCAN, since our DFT code can't add it with our PAW files that hold 4f electrons in the core."], "caution": "Some of these results are doubtful; see the notes after them.", "structure": {"cell": {"a": 6.087, "c": 14.798}, "sites": [["Ba", "6c", 0, 0, 0.251], ["Nd", "3a", 0, 0, 0], ["Sb", "3b", 0, 0, 0.5], ["O", "18f", 0.0273, 0.4727, 0.2443]], "relaxed_in": "r²SCAN", "starting_structure": "a calculated one from the Materials Project"}, "values": {"host_band_gap_eV": 5.73, "stable_charges": [1, -1], "further_charges_may_be_stable": true, "transition_levels": [{"charges": "+1/-1", "above_valence_band_eV": 0.57, "below_conduction_band_eV": 5.16}]}, "ground_state": {"method": "r²SCAN", "program": "our DFT code", "energy_above_hull_meV_per_atom": 0, "magnetic_order_without_4f_moments": "none"}, "notes_on_the_results": {"notes": ["VASP then ran HSE06 on three of the defect's structures and on the perfect cell, with the atoms held. Those are the states that were stable in r²SCAN or might become so, and the hybrid hasn't tested any other charge. The valence-band top is the perfect cell's highest level, moved by r²SCAN's step from its k-point to the true top, and the gap of 5.7 eV is HSE06's by our DFT code. These values leave out spin–orbit coupling, which hardly changes the ground state's gap. The 4f electrons of Nd are held in the core, so any band edge, level or trapping that they would bring is left out.", "As the Fermi level rises through the gap, the defect's charge goes from +1 to −1. (+1/−1) lies 0.57 eV above the valence-band top and 5.16 eV below the conduction-band bottom. It takes more than one electron at once, but there the charge 0 lies 0.06 eV higher, so near that a negative U isn't shown.", "Counting from the valence-band top, the study from r²SCAN's energies, in the same gap, has (+1/0) unsettled at 0.21 eV; (0/−1) at 0.80 eV. That study's energy at a charge of 0 isn't plain r²SCAN's, whose self-interaction tends to spread a carrier. The trapped hole's energy is taken from its orbital, as calculated in the same structure without that carrier.", "At a charge of −1, it has 12 O at 2.92 to 3.30 Å, where Ba had 12 O at 2.80 to 3.30 Å. At a charge of +1, it has 12 O at 2.71 to 3.45 Å, where Ba had 12 O at 2.80 to 3.30 Å, and lies 0.3 Å off the site, and 2 O atoms have moved 0.7 to 0.8 Å off their sites, and two O have formed a bond of 1.53 Å.", "With self-interaction taken out, the study in r²SCAN traps a hole 0.80 eV from the valence-band top, at a charge of 0. Methods can differ by half an eV or more on such a carrier, even on one structure.", "HSE06 often makes so wide a gap too narrow, by a few tenths of an eV or, in the widest, by over 2 eV, so levels may lie further from one edge or both than is given, and one just inside the true gap may be missed."]}, "run_times": {"this_property": ["Our DFT code, r²SCAN single point (10 atoms, 4×4×4 k-mesh): 4 s on 4 vCPUs (AMD EPYC).", "Our DFT code, HSE06 single point with band energies (10 atoms, 3×3×3 k-mesh, bands at 1 k-point): 17 s on 16 vCPUs (Intel Xeon).", "Our DFT code, r²SCAN single point with band energies (10 atoms, 5×5×5 k-mesh, bands at 4 k-points): 8 s on 4 vCPUs (Intel Xeon).", "Our DFT code, r²SCAN DFPT Γ-point phonons, permittivity and Born charges with their ground state (10 atoms, 4×4×4 k-mesh, 4×4×4 k-mesh for the field's response in a reduced basis, 8×8×8 k-mesh for the sum of the electric susceptibility): 2.8 min on 16 vCPUs (AMD EPYC).", "pydefect, finite-size charge corrections, 21 runs: 2 to 3 s each on 4 vCPUs (AMD EPYC), summing to 45 s.", "Its runs, timed or not, include those on the perfect crystal, and the semilocal search for the defect's structures."]}}